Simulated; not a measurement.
{"formula": "FeNi12Cu3", "space_group": "P4/mmm", "property": "relaxed structure and formation energy", "method": {"name": "r²SCAN", "program": "dft", "known_error": "On magnetic metals in our tests, it missed measured formation enthalpies by 0.08 eV per atom and volumes by 2% on average. Its competing phases and elements may have used any of our builds. Put on one zero, their energies agreed within 0.13 meV per atom in nine of ten, but about one magnetic run in fifty ended in another state."}, "notes": ["A learned potential took the relaxation's first steps, and DFT finished it. No distortion of lower symmetry was looked for, except any that an order of spins or orbitals brings, so the crystal may be unstable against one.", "The hull is built from a list of measured and predicted phases of these elements, in the same method. Most of those were relaxed by a learned potential and then loosely by DFT, which in a few left the potential's cell as it was.", "In our tests the cohesive energies of 22 transition metals missed by 0.4 eV per atom on average, and a compound carries its elements' errors in proportion.", "The states at the Fermi level are averaged over about 0.1 eV.", "A label such as Ni1 counts that element's sites, in the structure's order.", "The formation energy is relative to ferromagnetic bcc Fe, ferromagnetic fcc Ni and fcc Cu.", "Our list of phases has no other structure of this formula, so none was compared.", "r²SCAN puts the magnetic metals Cr, Fe and Co too low in energy beside many of their compounds, so one that has been made can seem unstable, most of all where that element is among its competing phases. In our tests, the formation energies of CoSb, Co₂P, Zr₂Co, HfCo₂, FeGe, FeSi and Cr₃Si lay about 0.1 to 0.2 eV per atom above measured ones, but those of Pt's alloys with Cr or Fe (CrPt₃, FePt, FePt₃ and Fe₃Pt) lay about as far below.", "r²SCAN can give a metal moments that are too large, or that the real one lacks, and can choose the wrong order."], "caution": "Some of these results are doubtful; see the notes after them.", "structure": {"cell": {"a": 3.505, "c": 13.985}, "sites": [["Fe", "1a", 0, 0, 0], ["Ni", "1c", 0.5, 0.5, 0], ["Ni", "1d", 0.5, 0.5, 0.5], ["Ni", "2h", 0.5, 0.5, 0.25], ["Ni", "4i", 0, 0.5, 0.1244], ["Ni", "4i", 0, 0.5, 0.3752], ["Cu", "1b", 0, 0, 0.5], ["Cu", "2g", 0, 0, 0.2506]], "relaxed_in": "r²SCAN", "before_relaxation": {"source": "a calculated one from the Alexandria database", "space_group": "P4/mmm", "cell": {"a": 3.536, "c": 14.18}, "sites": [["Fe", "1a", 0, 0, 0], ["Ni", "1c", 0.5, 0.5, 0], ["Ni", "1d", 0.5, 0.5, 0.5], ["Ni", "2h", 0.5, 0.5, 0.2489], ["Ni", "4i", 0, 0.5, 0.1234], ["Ni", "4i", 0, 0.5, 0.3753], ["Cu", "1b", 0, 0, 0.5], ["Cu", "2g", 0, 0, 0.2503]]}}, "values": {"formation_energy_eV_per_atom": 0.006, "energy_above_hull_meV_per_atom": 40, "cohesive_energy_eV_per_atom": 4.5, "band_gap_eV": 0.0, "states_at_fermi_level_per_eV_per_atom": 0.79, "unenhanced_sommerfeld_coefficient_mJ_per_K2_per_mol_of_atoms": 1.85, "density_g_per_cm3": 9.19, "volume_Å3_per_atom": 10.74, "magnetic_order": "ferromagnetic", "kind_of_order_is_decided_in_this_method": false, "net_moment_μB_per_formula_unit": 10.36, "dimensions_of_bonding": 3, "is_polar": false, "nearest_neighbours_Å": {"Fe–Ni": 2.47, "Ni–Cu": 2.47, "Ni–Ni": 2.47}, "neighbours": {"Fe": "12 Ni (8 at 2.47 and 4 at 2.48 Å) [cuboctahedron]", "Ni1": "8 Ni at 2.47 Å and 4 Fe at 2.48 Å [cuboctahedron]", "Ni2, Ni3 and Ni5": "8 Ni at 2.47 to 2.48 Å and 4 Cu at 2.47 to 2.48 Å [cuboctahedron]", "Ni4": "2 Fe at 2.47 Å, 8 Ni (2 at 2.47 and 6 at 2.48 Å) and 2 Cu at 2.49 Å [cuboctahedron]", "Cu1 and Cu2": "12 Ni at 2.47 to 2.49 Å [cuboctahedron]"}, "shortest_distances_of_other_pairs_Å": {"Cu–Cu": 3.49, "Fe–Cu": 3.5, "Fe–Fe": 3.51}, "lowest_mixture_of_other_formulas": [{"formula": "FeNi8", "space_group": "I4/mmm", "share_of_atoms": 0.562, "formation_energy_eV_per_atom": -0.06, "structure_is_from": "Alexandria"}, {"formula": "Ni", "share_of_atoms": 0.25}, {"formula": "Cu", "share_of_atoms": 0.188}], "energy_above_that_mixture_meV_per_atom": 40}, "notes_on_the_results": {"notes": ["The magnetic order is undecided, since the lowest states are too close to rank with confidence."]}, "run_times": {"relaxation_and_ground_state": ["The learned potential PET-OMat, first guess at the structure, which DFT may not use (16 atoms): 8 s on 4 vCPUs (AMD EPYC).", "r²SCAN single point, 4 runs (16 atoms): from 23 s (50 k-points, spin-polarised) to 76 s (256 k-points, spin-polarised, light settings) on 4 vCPUs (Intel Xeon), summing to 3.0 min.", "r²SCAN single point, 10 runs (spin-polarised): from 28 s (16 atoms, 484 k-points, light settings) to 6.2 min (64 atoms, 64 k-points, light settings) on 16 vCPUs, summing to 22 min.", "r²SCAN relaxation, 2 runs (spin-polarised): 28 s (16 atoms, 256 k-points, 4 steps) and 62 s (32 atoms, 128 k-points, 5 steps) on 16 vCPUs (Intel Xeon).", "r²SCAN relaxation (32 atoms, 128 k-points, spin-polarised, 4 steps): 41 min on 32 vCPUs (Intel Xeon).", "r²SCAN single point, 2 runs (32 atoms, 576 k-points, spin-polarised): 1.8 to 2.6 h each on 32 vCPUs (Intel Xeon).", "r²SCAN single point with band energies (16 atoms, 1,200 k-points, bands at 141 k-points, spin-polarised): 2.0 min on 16 vCPUs (Intel Xeon).", "Together these used 167 vCPU-hours."]}}